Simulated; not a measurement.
{"formula": "RuTa3S8", "space_group": "Imm2", "property": "magnetic moments under pressure", "method": {"name": "r²SCAN+rVV10, from cells of slightly less and more volume with the shape and atoms relaxed, at 0 K", "program": "dft", "known_error": "In our tests of r²SCAN on three strongly magnetic metals, the net moment's fall with pressure was within 12% of the measured one in two of them, but three times too small in YFe₂, and in 29 crystals whose d ln m/d ln V was 1 or more, another meta-GGA found no magnetic order in half, and typically differed by a factor of two in the rest."}, "notes": ["Its molecules, chains or layers are only weakly bound to one another, so the modulus, and any slope per GPa, is rough.", "The values leave out spin–orbit coupling.", "The remaining notes are on the crystal's structure and ground state.", "r²SCAN+rVV10 can give a metal moments that are too large, or that the real one lacks, and can choose the wrong order."], "structure": {"cell": {"a": 3.326, "b": 24.214, "c": 5.633}, "sites": [["Ru", "2a", 0, 0, 0], ["Ta", "2b", 0, 0.5, -0.0073], ["Ta", "4d", 0, 0.2503, 0.0081], ["S", "4d", 0, 0.0639, 0.3253], ["S", "4d", 0, 0.1849, 0.6748], ["S", "4d", 0, 0.3142, 0.6732], ["S", "4d", 0, 0.4397, 0.3386]], "relaxed_in": "r²SCAN+rVV10", "starting_structure": "a calculated one, made by putting other elements into a structure from the Materials Project or the Crystallography Open Database and relaxing it with the learned potential PET-OMat"}, "values": {"log_moment_slope_with_log_volume": 1.74, "hydrostatic_bulk_modulus_GPa": 36.6}, "ground_state": {"method": "r²SCAN+rVV10", "program": "dft", "energy_above_hull_meV_per_atom": 50, "magnetic_order": "antiferromagnetic"}, "notes_on_the_results": {"notes": ["With 2% less and more volume (steps of 0.02 in ln V), and the shape and atoms relaxed, in the same magnetic order, the pressure changes by +0.82 and −0.65 GPa, which is a bulk modulus of 36.6 GPa. Each 1% of volume changes a by 0.10%, b by 0.81% and c by 0.09%.", "The integral of the spin density's size, which is 0.09 μB per atom, changes by −3.79% when squeezed and by +3.18% when stretched, so d ln m/d ln V is 1.74."]}, "run_times": {"this_property": ["r²SCAN+rVV10 relaxation in a fixed cell, 7 runs (24 atoms, 225 k-points, spin-polarised): from 33 s (1 step) to 4.5 min (6 steps) on 16 vCPUs, summing to 18 min."]}}